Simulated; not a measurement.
{"formula": "Sc10As3Se3", "space_group": "P-62m", "property": "relaxed structure and formation energy", "method": {"name": "r²SCAN", "program": "dft", "known_error": "On compounds other than oxides and halides in our tests, it missed measured formation enthalpies by 0.06 eV per atom and volumes by 1.6% on average. Its competing phases and elements may have used any of our builds. Put on one zero, their energies agreed within 0.13 meV per atom in nine of ten, but about one magnetic run in fifty ended in another state."}, "notes": ["A learned potential took the relaxation's first steps, and DFT finished it. No distortion of lower symmetry was looked for, except any that an order of spins or orbitals brings, so the crystal may be unstable against one.", "The hull is built from a list of measured and predicted phases of these elements, in the same method. Most of those were relaxed by a learned potential and then loosely by DFT, which in a few left the potential's cell as it was.", "In our tests the cohesive energies of 22 transition metals missed by 0.4 eV per atom on average, and a compound carries its elements' errors in proportion.", "The states at the Fermi level are averaged over about 0.1 eV.", "A label such as Sc1 counts that element's sites, in the structure's order.", "The formation energy is relative to hcp Sc (ferromagnetic in r²SCAN, unlike the real metal; the moments lower that metal by about 40 meV per Sc atom), black As (not its usual form) and trigonal Se.", "Our list of phases has no other structure of this formula, so none was compared."], "caution": "Some of these results are doubtful; see the notes after them.", "values": {"formation_energy_eV_per_atom": -1.221, "energy_above_hull_meV_per_atom": 105, "cohesive_energy_eV_per_atom": 4.75, "band_gap_eV": 0.0, "states_at_fermi_level_per_eV_per_atom": 0.47, "unenhanced_sommerfeld_coefficient_mJ_per_K2_per_mol_of_atoms": 1.11, "density_g_per_cm3": 4.9, "volume_Å3_per_atom": 19.3, "magnetic_order": "antiferromagnetic", "kind_of_order_is_decided_in_this_method": true, "net_moment_μB_per_formula_unit": 0.0, "dimensions_of_bonding": 3, "is_polar": false, "nearest_neighbours_Å": {"Sc–Se": 2.68, "Sc–As": 2.69, "Sc–Sc": 2.77}, "neighbours": {"Sc1": "3 As (2 at 2.69 and 1 at 2.91 Å), 2 Se at 2.96 Å and 10 Sc (4 at 3.34, 4 at 3.45 and 2 at 3.52 Å)", "Sc2": "3 Se (2 at 2.68 and 1 at 2.92 Å), 2 As at 2.97 Å and 10 Sc (4 at 3.34, 4 at 3.45 and 2 at 3.52 Å)", "Sc3": "8 Sc (1 at 2.77, 1 at 2.80 and 6 at 3.34 Å), 3 As at 2.85 Å and 3 Se at 2.86 Å [ScAs₃Se₃ octahedron, angles 72 to 98°]", "As": "9 Sc at 2.69 to 2.97 Å", "Se": "9 Sc at 2.68 to 2.96 Å"}, "lowest_mixture_of_other_formulas": [{"formula": "Sc2AsSe", "space_group": "P6_3/mmc", "share_of_atoms": 0.75, "formation_energy_eV_per_atom": -1.767, "structure_is_from": "Alexandria"}, {"formula": "Sc", "share_of_atoms": 0.25}], "energy_above_that_mixture_meV_per_atom": 105}, "structure": {"cell": {"a": 8, "c": 5.571}, "sites": [["Sc", "3f", 0.2537, 0, 0], ["Sc", "3g", 0.7456, 0, 0.5], ["Sc", "4h", "1/3", "2/3", 0.249], ["As", "3f", 0.6178, 0, 0], ["Se", "3g", 0.3802, 0, 0.5]], "relaxed_in": "r²SCAN", "before_relaxation": {"source": "a calculated one from the Alexandria database", "space_group": "P-62m", "cell": {"a": 8.01, "c": 5.59}, "sites": [["Sc", "3f", 0.2533, 0, 0], ["Sc", "3g", 0.746, 0, 0.5], ["Sc", "4h", "1/3", "2/3", 0.2474], ["As", "3f", 0.6163, 0, 0], ["Se", "3g", 0.3826, 0, 0.5]]}}, "notes_on_the_results": {"notes": ["Through its 3 As and 2 Se, Sc1 shares faces with 4 Sc, edges with 6 Sc, and corners with 16 Sc (Sc–As/Se–Sc 81 to 141°). Through its 2 As and 3 Se, Sc2 shares faces with 4 Sc, edges with 6 Sc, and corners with 16 Sc (Sc–Se/As–Sc 82 to 141°). Through its 3 As and 3 Se, Sc3 shares faces with 8 Sc, edges with 3 Sc, and corners with 18 Sc (Sc–As/Se–Sc 125 to 141°).", "DFT often gives a metal weak moments that the real one lacks, so this one's may not be real."]}, "run_times": {"relaxation_and_ground_state": ["The learned potential PET-MAD, first guess at the structure, which DFT may not use (16 atoms): 8 s on 4 vCPUs (AMD EPYC).", "r²SCAN single point, 13 runs: from 11 s (16 atoms, 175 k-points, light settings) to 8.2 min (32 atoms, 126 k-points, spin-polarised, light settings) on 4 vCPUs, summing to 28 min.", "r²SCAN single point, 14 runs (spin-polarised): from 13 s (16 atoms, 200 k-points, light settings) to 4.0 min (32 atoms, 240 k-points) on 16 vCPUs, summing to 21 min.", "r²SCAN relaxation (16 atoms, 175 k-points, spin-polarised, 5 steps): 5 s on one H100 GPU.", "r²SCAN relaxation, 2 runs (32 atoms, 100 k-points, spin-polarised, 5 steps): 64 to 95 s each on 16 vCPUs (AMD EPYC).", "r²SCAN single point (32 atoms, 144 k-points, spin-polarised, light settings): 11 min on 4 vCPUs (Intel Xeon 6975P-C).", "r²SCAN single point with band energies (32 atoms, 240 k-points, bands at 60 k-points, spin-polarised): 2.9 min on 16 vCPUs (AMD EPYC).", "Together these used 9.8 vCPU-hours and 5 s of an H100."]}}